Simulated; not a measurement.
{"formula": "FrBaSbS4", "space_group": "P2_1/m", "property": "lattice thermal conductivity", "of": {"temperature_K": 600}, "method": {"name": "the phonons' Boltzmann equation with three-phonon, four-phonon and isotope scattering, and wave-like tunnelling between branches, on forces from r²SCAN+rVV10", "program": "The DFT code, phono3py 4.13 and FourPhonon 1.3, with our own scripts for the force constants", "known_error": "In our tests near 300 K, some in PBEsol, crystals that were too anharmonic for this method or had imaginary modes came out at 0.3 to 4 times the measured value."}, "notes": ["The crystal is taken as perfectly ordered, and any mixing of its elements on one kind of site, as in a solid solution, would usually lower the conductivity, and greatly if their masses differ widely.", "An element's sites are numbered in the order in which the structure lists them.", "Fr is taken as one isotope, and the defects that radioactive decay leaves in a real crystal, which lower its conductivity, are left out.", "Wavevectors q are in the reciprocal axes of the conventional cell.", "The vibrations are calculated without spin–orbit coupling, which can shift them with such heavy atoms.", "The remaining notes are on the crystal's structure and ground state.", "Nearly all the compounds of Fr from which the hull is built are copies of like elements' compounds, so a missing competing phase is likelier than usual.", "The gap in r²SCAN+rVV10 is typically 20 to 30% too narrow, by our tests."], "caution": "Some of these results are doubtful; see the notes after them.", "values": {"conductivity_W_per_m_K": null}, "structure": {"cell": {"a": 7.105, "b": 7.119, "c": 9.741, "beta": 108.53}, "sites": [["Fr", "2e", 0.2066, 0.25, 0.4274], ["Ba", "2e", 0.2685, 0.25, 0.9544], ["Sb", "2e", 0.6961, 0.25, 0.8077], ["S", "2e", 0.879, 0.25, 0.0554], ["S", "2e", 0.9012, 0.25, 0.6634], ["S", "4f", 0.5152, 0.0097, 0.2333]], "relaxed_in": "r²SCAN+rVV10", "starting_structure": "a guess, made by putting other elements into another crystal's structure, with its cell estimated from like compounds, by learned potentials and a fit to DFT's volumes"}, "ground_state": {"method": "r²SCAN+rVV10", "program": "dft", "energy_above_hull_meV_per_atom": 0, "magnetic_order": "none"}, "notes_on_the_results": {"notes": ["The conductivity isn't settled, since at 600 K the calculated widths of its phonons are on average 31.1% of their frequencies, counting none as over 100%, and we trust this perturbation theory only up to 8%. Without four-phonon scattering, whose calculated rates are unsure once they are so high, the mean width would be 12.8%. The fitted force constants give no imaginary phonon.", "The solution itself came to 0.24 W/(m K), as a mean over directions. That and the figures below may be far off, and count as no values. In our tests, crystals that were too anharmonic mostly came out at 0.4 to 0.9 times their measured conductivities, but CuI at 4 times. The force constants were fitted to the forces in 100 randomly displaced supercells, with Born charges found by perturbation theory with r²SCAN.", "By direction, the solution came to 0.25 W/(m K) along a, 0.26 along b and 0.21 along c.", "The heat capacity is 1.22 MJ/(m³ K). In displacements as large as classical thermal motion's, the cubic forces are 29% of the harmonic ones. The strongest bonds set that figure, which says little of a loosely held atom. Over all the modes, most of which carry little heat, the phonons' widths are on average 31.1% of their frequencies, and would be 12.8% without four-phonon scattering. Four-phonon collisions make 44% of the scattering of those that carry the heat.", "Half of the heat is carried by phonons below 26 cm⁻¹, and nine tenths below 206, in a spectrum that reaches 412 and whose widest gap runs from 224 to 368. Half is carried by free paths of over 0.75 nm, in modes that hold 1.9% of the heat capacity. Half is carried by phonons that are faster than 1.2 km/s, and half by those that live longer than 0.70 ps. These medians follow whichever modes still carry the heat, so more scattering can raise them.", "By frequency, in steps of 50 cm⁻¹ from zero, the shares of the heat are 66, 9, 5, 7, 5, 0, 0 and 5%, with 2% above 400. By branch, counted from the lowest at each wavevector, the first 6 carry 16, 26, 11, 4, 3 and 1%, and the other 36 together 39%.", "These are the 8 modes with the largest shares of the heat on this mesh of 567 wavevectors, each with its number of equivalent wavevectors, its frequency, speed and lifetime, and their joint share: branch 1 at q = (1/9, 0, −1/7), ×2, 6 cm⁻¹, 1.8 km/s, 16 ps, 4.4%; branch 2 at q = (1/9, 0, 0), ×2, 8 cm⁻¹, 2.4 km/s, 7.5 ps, 3.7%; branch 2 at q = (0, 1/9, 0), ×2, 7 cm⁻¹, 1.5 km/s, 16 ps, 3.2%; branch 2 at q = (0, 0, 1/7), ×2, 7 cm⁻¹, 2.1 km/s, 7.8 ps, 2.9%; branch 3 at q = (1/9, 0, 0), ×2, 11 cm⁻¹, 2.6 km/s, 4.0 ps, 2.4%; branch 3 at q = (0, 0, 1/7), ×2, 13 cm⁻¹, 2.5 km/s, 3.7 ps, 2.0%; branch 2 at q = (1/9, 0, 1/7), ×2, 9 cm⁻¹, 1.6 km/s, 10 ps, 1.7%; branch 2 at q = (1/9, 1/9, 0), ×4, 12 cm⁻¹, 1.8 km/s, 3.4 ps, 1.6%. The modes nearest Γ also stand for the longer waves that the mesh misses, so their shares, and those of the lowest frequencies, depend on the mesh. The four-phonon rates are sampled at random, so the lifetime and share of a mode that is scattered mostly that way can be far off.", "It would be 41% higher without four-phonon scattering, the same with one isotope of each element, and the same by relaxation times, which treat every collision as resisting the flow. Tunnelling between modes gives 72% of it, or 0.17 W/(m K), which is left out of the shares of the heat above. Our own correction for the longest sound waves, which phono3py's mesh samples poorly, gives 3% of the conductivity. In grains of 100 nm, whose walls scatter every phonon, it is 0.24 W/(m K), or 100% as much. That includes 0.17 W/(m K) of tunnelling, which was calculated again with the walls' scattering added to the modes' widths. Of the heat in those grains, tunnelling aside, half is carried below 29 cm⁻¹ and nine tenths below 208, and the lowest three branches carry 51%. With tunnelling, the conductivity within such a grain is 0.25 W/(m K) along a, 0.26 along b and 0.20 along c. Tunnelling isn't calculated again for the mean values without four-phonon scattering and with one isotope of each element, but is held at 0.17 W/(m K).", "By the fitted force constants, the lowest optical mode at Γ is 21 cm⁻¹, moving the atoms mostly along b, with 52% of its kinetic energy on S (39% on S1 and 12% on S3) and 40% on Ba; and the lowest mode of the waves that double the cell, at q = (1/2, 0, 1/2), is 10 cm⁻¹, with 49% of its kinetic energy on Fr, 19% on Sb, 17% on S and 14% on Ba. Under 40 cm⁻¹ the fit can be off by tens of cm⁻¹, and can hide a weak instability. A mode can be low because its atoms are heavy, so these shares needn't show which atom is held most loosely.", "At 600 K its phonons are strongly damped. Heat then also shifts their frequencies, which is left out, and can change the value by a third or more.", "In its harmonic spectrum, by frozen waves, a mode at Γ or on the zone's boundary is too soft, beside the calculation's noise, to be sure of its frequency or that it's real."]}, "run_times": {"this_property": ["Drawing of randomly displaced supercells: 2 s on 4 vCPUs (AMD EPYC).", "r²SCAN+rVV10 single point, 104 runs: from 45 s (42 atoms, 2×2×2 k-mesh) to 5.3 min (70 atoms, 4 k-points) on 16 vCPUs, summing to 3.4 h.", "r²SCAN DFPT permittivity and Born charges with their ground state (14 atoms, 36 k-points, 432-point k-mesh for the field's response in a reduced basis): 12 min on 16 vCPUs (Intel Xeon).", "phono3py and FourPhonon, phonon Boltzmann transport with three-phonon scattering and randomly sampled four-phonon processes, after a fit of force constants to given forces (14 atoms, 567 three-phonon q-points): 4.6 min on 16 vCPUs (AMD EPYC).", "Together these used 59 vCPU-hours."]}}